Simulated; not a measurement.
{"compound": "Cu(C7H11N2)(C6H12)", "formula": "C13H23CuN2", "g_per_mol": 270.9, "ligands_with_charges_guessed_from_their_bond_lengths": {"C7H11N2": "CC([NH-])=CC1=NCCC1, bound by 2 N", "C6H12": "C=CC(C)(C)C, bound by 2 C"}, "crystal": "The start is a measured structure (at 293 K, Park et al., 2006, doi:10.1021/ic061016e; COD 4332881). As it's used here, it's in P2_12_12_1 and is made of molecules, with 4 C13H23CuN2 in a primitive cell.", "method": "Plane-wave PAW DFT in VASP 6.6.1, at 520 eV, without spin–orbit coupling. rev-vdW-DF2 relaxed the crystal, with its cell and in its starting symmetry unless a mode at Γ proved clearly unstable, and the free molecule. r²SCAN-D4, r²SCAN+rVV10 and, in all but the dearest crystals, PBE0-D4 are single points on those structures. The compound is taken to stay this crystal and to evaporate whole: melting, other crystal forms, the loss of a ligand and decomposition weren't calculated, so a value doesn't show that it can be sublimed. Each molecule is in a cube that keeps it over 9 Å from its images, with a dipole correction. The crystal's k-mesh is 3×2×1 for its energies, in a primitive cell of 5.5×12.5×19.3 Å, and repeats over at least 10.5 Å for its relaxation. PBE0's exact exchange is cut off at 7 Å in both phases. No larger or smaller molecule was tried in the vapour. Every method shares rev-vdW-DF2's harmonic vibrations. The crystal has no thermal expansion or disorder, which overstates the entropy of sublimation and the pressure. The gas is ideal, with one conformer and any mirror image. Above its melting point the real pressure is the liquid's, which is lower. The vibrations come from finite differences, of 0.007 Å in the gas and 0.007 Å in the crystal, in a cell of 312 atoms at one k-point, with Phonopy and no dipole–dipole correction. Imaginary modes count as real, and none as under 8 cm⁻¹. By our own approximation, each group that can turn has a weak further spring, so that its entropy tends to a free rotor's and doesn't grow without limit.", "known_errors": ["In a check against measurements, rev-vdW-DF2 met our marks for enthalpies and temperatures, but missed our mark for changes between like compounds. They're mostly halides, carbonyls, cyclopentadienyls and β-diketonates, with no amide or alkoxide. Some vibrations, single points and gases' shapes were redone after its first scores.", "On 69 measured crystals the enthalpy's mean error was 13% in rev-vdW-DF2, 13% in r²SCAN-D4, 19% in r²SCAN+rVV10 and 11% in PBE0-D4, with biases of +8%, +3%, +17% and +3%. Part of that is the measurements', as two of one compound differ by 13% on average, in the 39 that have several. In rev-vdW-DF2 the change between 92 like pairs was off by 14 kJ/mol (81% of its mean size), with the right sign in 40 of the 53 changes of 10 kJ/mol or more.", "On 29, the kelvins at which a measured pressure is reached were off by 8%, 12%, 8% and 12%, in that order of methods, and the pressures by a mean 1.0, 1.6, 1.0 and 1.7 powers of ten. For the 16 metal-organics, hypothetical packings included, log10 of the calculated pressure over the measured one averaged +1.2, +1.9, +0.1 and +2.4, and 9 M(acac)3's entropies of sublimation were 12 to 20% too high, which r²SCAN+rVV10's high enthalpies offset.", "Hypothetical packings were off by 24% in 25 enthalpies and 15% in 6 temperatures, in rev-vdW-DF2. The worst temperature, ZrBr4's, was off by -44%.", "A second DFT program, our DFT code, repeated 44 early crystals' static energies on the same structures. It differed by a mean 1.5% in r²SCAN+rVV10, but was always lower in rev-vdW-DF2: by 4 to 7% for compounds with carbon, and by up to 18% for halides.", "In small crystals, 680 eV (six tested) or finer grids (five) moved the static energies by 0.6% at most. Another 3 Å on the least vacuum and the mesh's least repeat (eleven) moved them by up to 0.3%, or 2% in SbI3. A larger cell for the vibrations moved six crystals' entropies by up to 1.6%, and their lowest optical modes by up to 7%, but in 39 whose first cell had forces of over 0.04 eV/Å it moved the entropy by up to 6%, and in 17 of those a low mode by 10 to 58%. ", "For a random 30 early molecules of over 35 atoms, a longer search of the gas's shapes, from another seed, gained at most 0.6 kJ/mol (0.3% of the static energy). "], "spin": {"net_unpaired_electrons": "0", "about": "No other spin of the crystal's own molecule was calculated."}, "sublimation": [{"change": "Cu(C7H11N2)(C6H12), crystal → Cu(C7H11N2)(C6H12), gas", "static_energy_kJ_per_mol": {"rev-vdW-DF2": 113.2, "r²SCAN-D4": 105.4, "r²SCAN+rVV10": 117.7, "PBE0-D4": 101.8, "range": "15.9 kJ/mol, 15% of their mean size"}, "enthalpy_at_298_K_kJ_per_mol": {"rev-vdW-DF2": 109.4, "r²SCAN-D4": 101.7, "r²SCAN+rVV10": 113.9, "PBE0-D4": 98.0, "range": "15.9 kJ/mol, 15% of their mean size"}, "entropy_at_298_K_and_1_bar_J_per_mol_K": 228, "zero_point_change_kJ_per_mol": -2.2}], "vapour_pressure_over_the_crystal": {"°C": [25, 75, 125, 175], "log10_Pa": {"r²SCAN-D4": [-0.9, 1.7, 3.6, 5.0], "r²SCAN+rVV10": [-3.0, -0.2, 2.0, 3.6], "PBE0-D4": [-0.2, 4.0, 5.4]}, "K_at_which_it_is_133_Pa_(1_Torr)": {"rev-vdW-DF2": 387, "r²SCAN-D4": 359, "r²SCAN+rVV10": 403, "PBE0-D4": 346, "range": "57 K, 15% of their mean size"}}, "parts_of_the_first_static_energy_kJ_per_mol": {"parting_the_rigid_molecules_in_rev-vdW-DF2": 115.9, "their_relaxing_in_the_gas_in_rev-vdW-DF2": -2.7, "the_D4_term_of_r²SCAN-D4": 68.7, "the_D4_term_of_PBE0-D4": 112.2}, "in_rev-vdW-DF2": {"mean_bonds_Å": {"measured": {"Cu–N": 1.909, "Cu–C": 1.992}, "relaxed_crystal": {"Cu–N": 1.909, "Cu–C": 1.993}, "gas": {"Cu–N": 1.906, "Cu–C": 1.99}}, "crystal": {"density_g_per_cm3": 1.353, "short_contacts_between_molecules_Å": {"C···H": 2.73, "H···H": 2.24, "N···H": 2.75, "Cu···C": 3.67}, "lowest_optical_modes_at_Γ_cm-1": "26 26 29 33 35 35 39 39 43 48 48 51", "space_group": "P2_12_12_1", "hall_symbol": "P 2ac 2ab", "cell_Å_and_degrees": [5.513, 12.524, 19.257, 90.0, 90.0, 90.0], "fractional_sites": "Cu 0.0204 0.8023 0.8005; N 0.2596 0.6988 0.8252; N 0.0874 0.8055 0.7033; C 0.4275 0.6814 0.7101; C 0.4175 0.6550 0.7810; C 0.2697 0.7512 0.6751; C 0.6002 0.5756 0.8084; C 0.7975 0.9775 0.9844; C 0.1556 0.8556 0.9744; C 0.1247 0.0159 0.8976; C 0.2901 0.7733 0.5978; C 0.9574 0.8679 0.6504; C 0.0416 0.8218 0.5803; C 0.9801 0.9271 0.9335; C 0.7426 0.8979 0.8188; C 0.8348 0.8599 0.8821; H 0.5670 0.6422 0.6789; H 0.2784 0.6693 0.8745; H 0.5317 0.5353 0.8554; H 0.7708 0.6172 0.8222; H 0.6460 0.5145 0.7695; H 0.6967 0.9157 0.0134; H 0.6640 0.0262 0.9560; H 0.8916 0.0292 0.0224; H 0.3008 0.8257 0.9403; H 0.0594 0.7865 0.9969; H 0.2408 0.9004 0.0174; H 0.2240 0.0634 0.9367; H 0.0070 0.0710 0.8683; H 0.2593 0.9817 0.8614; H 0.4386 0.8311 0.5886; H 0.3342 0.7011 0.5677; H 0.0035 0.9536 0.6556; H 0.7604 0.8606 0.6589; H 0.9157 0.7585 0.5632; H 0.0503 0.8824 0.5391; H 0.5848 0.8591 0.7952; H 0.7812 0.9791 0.8008; H 0.7424 0.7913 0.9061"}, "gas": {"Cu(C7H11N2)(C6H12)": {"search": "The learned potential OrbMol-v2 relaxed 24 shaken starts, with any groups turned, and no other isomer tried. DFT relaxed the shape that it has in the crystal's start, and the potential's lowest. They ended within 0.3 kJ/mol.", "ligand_atoms_at_bonding_distance": "Cu has 2 C and 2 N", "dipole_D": 0.25, "symmetry_within_0.3_Å": {"symmetry_number": 1, "is_chiral": true}, "lowest_modes_cm-1": "33 34 54 55 90 99 121 144 187 194 204 227", "structure_Å": "Cu 0.414 -0.042 -0.243; N 0.273 1.141 1.238; N -1.082 0.633 -1.223; C -1.685 2.304 0.448; C -0.665 2.080 1.383; C -1.857 1.609 -0.761; C -0.614 2.946 2.621; C 2.911 -3.422 0.872; C 2.093 -1.651 2.445; C 0.448 -3.030 1.160; C -3.015 1.887 -1.704; C -1.605 0.128 -2.502; C -2.541 1.236 -3.011; C 1.824 -2.351 1.103; C 1.289 -1.471 -1.281; C 1.930 -1.343 -0.038; H -2.404 3.094 0.667; H 0.938 1.135 2.012; H 0.334 3.507 2.658; H -0.664 2.322 3.529; H -1.441 3.666 2.651; H 3.914 -2.966 0.840; H 2.746 -3.947 -0.081; H 2.901 -4.165 1.686; H 1.282 -0.949 2.689; H 3.043 -1.091 2.415; H 2.161 -2.389 3.260; H 0.409 -3.730 2.010; H 0.237 -3.607 0.247; H -0.354 -2.286 1.292; H -3.923 1.393 -1.314; H -3.238 2.960 -1.791; H -2.156 -0.818 -2.330; H -0.779 -0.098 -3.193; H -1.965 1.964 -3.604; H -3.360 0.855 -3.637; H 1.718 -1.002 -2.172; H 0.591 -2.290 -1.478; H 2.852 -0.745 -0.005"}}}, "run_times": ["r²SCAN single point on a molecule, to choose its spin, in VASP (39 atoms): 69 s on 16 vCPUs (AMD EPYC).", "rev-vdW-DF2 relaxation of a crystal and its cell in VASP (156 atoms): 991 s on 16 vCPUs (AMD EPYC).", "rev-vdW-DF2 force constants of a crystal by finite differences in VASP, 13 runs (312 atoms): 2,108 to 3,211 s each on 32 vCPUs (AMD EPYC).", "phonons and free energies from the force constants, in Phonopy (156 atoms): 4 s on 4 vCPUs (AMD EPYC).", "single points on a crystal, up to r²SCAN+rVV10, in VASP (156 atoms): 642 s on 16 vCPUs (AMD EPYC).", "single points on a crystal, up to PBE0, in VASP (156 atoms): 5,152 s on 32 vCPUs (AMD EPYC).", "rev-vdW-DF2 single point on a molecule in its crystal's shape, in VASP (39 atoms): 144 s on 16 vCPUs (AMD EPYC).", "a search of a molecule's shapes, with the learned potential OrbMol-v2 (39 atoms): 44 s on 8 vCPUs (Intel Xeon).", "rev-vdW-DF2 relaxation of a molecule in VASP, 2 runs (39 atoms): 510 to 735 s each on 16 vCPUs (AMD EPYC).", "rev-vdW-DF2 force constants of a molecule by finite differences in VASP, 6 runs (39 atoms): 2,004 to 3,144 s each on 16 vCPUs (AMD EPYC).", "single points on a molecule, up to r²SCAN+rVV10, in VASP (39 atoms): 502 s on 16 vCPUs (Intel Xeon).", "single points on a molecule, up to PBE0, in VASP (39 atoms): 421 s on 16 vCPUs (AMD EPYC)."]}